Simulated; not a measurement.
{"property": "core-level binding energies and their shifts (XPS)", "surface": "bare C54-TiSi₂(001)", "species": "HfCl4 (hafnium tetrachloride), adsorbed whole. Its Hf is bonded to 2 Si and 2 Ti of the surface; 3 of its Cl are each bonded to 1 Ti of the surface.", "structure_from": "r²SCAN+rVV10 in our DFT code relaxed it, after a search with a learned potential. It's the lowest structure found in which the adsorbate stays whole, and its reactions, which may lead lower, weren't searched for. In that functional it lies at -3.50 eV from the clean slab and the free adsorbate.", "series": ["Core levels after adsorption of compounds of Hf on bare C54-TiSi₂(001), changing the ligands", "Core levels after adsorption of the compounds MCl4 on bare C54-TiSi₂(001), changing the central atom M", "Core levels after adsorption of HfCl4 on bare silicides and aluminides, changing the compound"], "slab": "The slab was cut from the bulk crystal, with 4 atomic layers. The lowest 2 are held at the bulk's places. Here its cell has 32 Ti, 64 Si, Hf and 4 Cl in all, on 1.57 nm², which makes 0.64 of the added species per nm². This four-layer slab takes a slight (2×1) distortion, which is calculated and not a measured one. The clean face is metastable, as a rearranged form of a slab of 96 atoms lies about 1.1 eV lower in r²SCAN+rVV10.", "definition": "A binding energy is the energy that takes one electron out of that atom's core shell, with the other electrons relaxed and the nuclei held, as in the main line of an X-ray photoelectron spectrum (XPS). It counts from the Fermi level. For a shift from a gas, the clean face's work function is added. A shift is this line less the other, so that a positive one is a higher binding energy. Its initial-state part is the change in the depth of the shell's Kohn–Sham level without a hole, and its final-state part is the rest, which is negative where the hole is better screened. Satellites, multiplets and vibrations are left out.", "method": "Plane-wave PAW DFT in VASP 6.6.1, in r²SCAN, RPBE and PBEsol, all on that one structure, with a cutoff of 450 eV, real-space projectors, Gaussian smearing of 0.15 eV, a Γ-centred 3×3 mesh, and the Coulomb kernel cut off across the vacuum. The PAW files are Ti_sv, Si_GW, Hf_sv_GW and Cl_GW. Each energy is the difference of two self-consistent total energies, with and without the hole (ΔSCF). The hole is spherical and has no spin, and the rest of the core is frozen. The runs have no spin. The electron goes to the Fermi level. Our own classical correction, for a charge and its mirror image with the calculated dipole, takes out the repulsion of the hole's periodic images. Charges are Bader's, from critic2, and count the hole's own. They're only a rough guide to a shift, since a hole makes its atom's basin swell, and the border between two atoms of one element moves easily. So a species' gain of Bader electrons overstates what the hole draws from the slab, most of all where its atom is bonded to the surface. A bond here is a distance within about 0.4 Å of the sum of two covalent radii.", "scale": "The calculation gives only differences, so each functional is made to match one measured line of each element, which no shift depends on: Hf 4f7/2 at 14.2 eV from the Fermi level in hafnium (as given by the X-Ray Data Booklet); Cl 2p3/2 at 207.39 eV in HCl gas (as given by Beach, 1985); Ti 2p3/2 at 453.8 eV from the Fermi level in titanium (as given by the X-Ray Data Booklet); Si 2p3/2 at 107.1 eV in SiH4 gas (our estimate from the 107.3 eV that Ozaki et al., 2016 give for Si 2p, which we take for the doublet's centre).", "known_errors": "Our lab check was on faces of metals, clean and with atoms or small molecules. r²SCAN missed 19 measured shifts of the substrate's own top atoms by 0.07 eV on average, or 20% of their mean size (RPBE by 0.06 eV and PBEsol by 0.06 eV), and by 0.1 at most, and had the right sign in 15 of the 15 of 0.2 eV or more. It missed 34 binding energies by 0.20 eV on average, or 0.05% (RPBE by 0.26 eV and PBEsol by 0.27 eV), and by 0.7 at most. In a change of those from one species or surface to another it missed by 0.29 eV, or 23% of the changes' mean size. That met our own marks. It had no case like this one, with such a species on this sort of substrate, so these values' errors may be larger. A transition metal's own line in a compound is less sure: r²SCAN missed 6 measured shifts of Ti, Cr, Fe and Co between gases by 0.45 eV on average, or 18% (HSE06 by 0.30 eV). The scale of Hf and Ti is set in a metallic crystal, and carries over to other materials less well. On such scales r²SCAN's binding energies of gases were off from measurements by -0.1 to +0.1 eV for Sn, -1.2 to -0.3 eV for Ti, -1.1 to -0.3 eV for Cr, +0.3 to +0.4 eV for Fe and +0.2 to +0.9 eV for Co (at most 0.3%), and no other element was tested. A distance between such a line and another element's has that error too, and shifts between like compounds should be surer. On the molecules by which we chose the PAW files, r²SCAN's shifts differed on average from those of all-electron PySCF, whose whole core relaxes, by 0.04 eV for Hf (2%; 3 molecules; 0.25 eV in the final-state part alone), 0.09 eV for Cl (3%; 7 molecules; 0.03 eV in the final-state part alone), 0.09 eV for Ti (3%; 3 molecules; 0.10 eV in the final-state part alone) and 0.18 eV for Si (7%; 6 molecules; 0.11 eV in the final-state part alone). In tests on Al, Cu or Ru, a line moved by 0.02 eV on average and 0.07 at most with the holes twice as far apart, at the same coverage (6 holes, in PBEsol); by 0.01 eV on average and 0.02 at most with a finer k-mesh (6 holes, in PBEsol); by 0.04 eV on average and 0.14 at most with a cutoff of 600 eV and exact projectors (6 holes, in r²SCAN). At the top of a tall species the holes' distance moved one by 0.11 eV. No thicker slab of a metal was tested. No shift of a surface species from a free molecule was checked against measurements, and such a one also has the error of the face's vacuum level. The lines are for this coverage, and include the field of the species in the other cells. In three PBEsol tests outside metals, a quarter of the coverage moved a line by 0.14 to 0.37 eV, or 14 to 27% of the species' change to the vacuum level. A line also depends on its structure: bonds 0.02 Å shorter moved one molecule's Hf 4f by 0.22 eV.", "doubts_on_the_structure": ["It counts as whole, but has 1 Hf–Cl bond stretched by over 18%, and so has gone part of the way to a reaction."], "substrate": {"about": "Its own lines are of a hole in a supercell of 108 atoms of the bulk crystal, at the slab's calculated lattice. The scales' crystals have lattices of their own, so even a pure metal's line can differ a little from the one that sets its scale.", "binding_energy_eV": {"Ti 2p3/2": {"r²SCAN": 453.35, "RPBE": 453.39, "PBEsol": 453.36}, "Si 2p3/2": {"r²SCAN": 98.97, "RPBE": 99.08, "PBEsol": 99.16}}, "clean_face's_work_function_eV": {"r²SCAN": 3.76, "RPBE": 3.66, "PBEsol": 3.84}, "work_function_with_the_species_in_r²SCAN_eV": 4.51}, "lines": [{"line": "Hf 4f7/2", "atom": "Hf1", "which_is": "Hf in HfCl4, bonded to 4 Cl, and to 2 Si and 2 Ti of the surface", "atoms_like_it_with_itself": 1, "bond_lengths_ang": {"Cl": [2.38, 2.49, 2.5, 2.74], "surface Si": [2.61, 2.63], "surface Ti": [3.19, 3.19]}, "height_over_the_clean_face's_outermost_heavy_atom_ang": 2.2, "binding_energy_eV": {"r²SCAN": 15.24, "RPBE": 15.17, "PBEsol": 15.1}, "shifts": [{"from": "free HfCl4's Hf bonded to 4 Cl", "eV": {"r²SCAN": -5.27, "RPBE": -5.09, "PBEsol": -4.94}, "initial-state_part_in_r²SCAN_eV": -2.17, "final-state_part_in_r²SCAN_eV": -3.1}], "in_r²SCAN": {"bader_charge_without_and_with_the_hole_e": [1.87, 1.47], "species'_gain_of_bader_electrons_with_the_hole": 1.23, "correction_for_the_hole's_images_already_included_eV": 0.0}}, {"line": "Cl 2p3/2", "atom": "Cl2", "which_is": "Cl in HfCl4, bonded to Hf, and to Ti of the surface", "atoms_like_it_with_itself": 3, "bond_lengths_ang": {"Hf": [2.49], "surface Ti": [2.44]}, "height_over_the_clean_face's_outermost_heavy_atom_ang": 2.4, "binding_energy_eV": {"r²SCAN": 199.08, "RPBE": 199.08, "PBEsol": 199.12}, "shifts": [{"from": "free HfCl4's Cl bonded to Hf", "eV": {"r²SCAN": -3.28, "RPBE": -3.28, "PBEsol": -3.17}, "initial-state_part_in_r²SCAN_eV": -0.89, "final-state_part_in_r²SCAN_eV": -2.39}], "in_r²SCAN": {"bader_charge_without_and_with_the_hole_e": [-0.69, -0.06], "species'_gain_of_bader_electrons_with_the_hole": 0.57, "range_of_the_like_atoms'_initial-state_shifts_from_this_one_eV": [-0.31, 0.01], "correction_for_the_hole's_images_already_included_eV": -0.02}}, {"line": "Cl 2p3/2", "atom": "Cl3", "which_is": "Cl in HfCl4, bonded to Hf", "atoms_like_it_with_itself": 1, "bond_lengths_ang": {"Hf": [2.38]}, "height_over_the_clean_face's_outermost_heavy_atom_ang": 3.5, "binding_energy_eV": {"r²SCAN": 198.41, "RPBE": 198.45, "PBEsol": 198.48}, "shifts": [{"from": "free HfCl4's Cl bonded to Hf", "eV": {"r²SCAN": -3.96, "RPBE": -3.91, "PBEsol": -3.82}, "initial-state_part_in_r²SCAN_eV": -1.91, "final-state_part_in_r²SCAN_eV": -2.05}], "in_r²SCAN": {"bader_charge_without_and_with_the_hole_e": [-0.66, 0.02], "species'_gain_of_bader_electrons_with_the_hole": 0.6, "correction_for_the_hole's_images_already_included_eV": -0.06}}, {"line": "Ti 2p3/2", "atom": "Ti4", "which_is": "surface Ti bonded to 8 Si, and to Cl and Hf of the species", "atoms_like_it_with_itself": 2, "bond_lengths_ang": {"Si": "2.56 to 2.91", "species Cl": [2.44], "species Hf": [3.19]}, "height_over_the_clean_face's_outermost_heavy_atom_ang": 0.0, "binding_energy_eV": {"r²SCAN": 453.95, "RPBE": 453.94, "PBEsol": 453.92}, "shifts": [{"from": "the substrate's own line", "eV": {"r²SCAN": 0.6, "RPBE": 0.55, "PBEsol": 0.56}, "initial-state_part_in_r²SCAN_eV": 0.91, "final-state_part_in_r²SCAN_eV": -0.31}], "in_r²SCAN": {"bader_charge_without_and_with_the_hole_e": [1.32, 0.92], "correction_for_the_hole's_images_already_included_eV": 0.0}}, {"line": "Si 2p3/2", "atom": "Si5", "which_is": "surface Si bonded to Si and 4 Ti, and to Hf of the species", "atoms_like_it_with_itself": 2, "bond_lengths_ang": {"Si": [2.4], "Ti": [2.49, 2.61, 2.72, 2.81], "species Hf": [2.61]}, "height_over_the_clean_face's_outermost_heavy_atom_ang": -0.2, "binding_energy_eV": {"r²SCAN": 98.81, "RPBE": 98.92, "PBEsol": 99.02}, "shifts": [{"from": "the substrate's own line", "eV": {"r²SCAN": -0.17, "RPBE": -0.16, "PBEsol": -0.14}, "initial-state_part_in_r²SCAN_eV": -0.14, "final-state_part_in_r²SCAN_eV": -0.03}], "in_r²SCAN": {"bader_charge_without_and_with_the_hole_e": [-0.69, -1.23], "range_of_the_like_atoms'_initial-state_shifts_from_this_one_eV": [0.0, 0.2], "correction_for_the_hole's_images_already_included_eV": 0.0}}, {"line": "Ti 2p3/2", "atom": "Ti6", "which_is": "surface Ti bonded to 8 Si, and to Cl of the species", "atoms_like_it_with_itself": 1, "bond_lengths_ang": {"Si": "2.59 to 2.90", "species Cl": [2.59]}, "height_over_the_clean_face's_outermost_heavy_atom_ang": 0.1, "binding_energy_eV": {"r²SCAN": 454.11, "RPBE": 454.09, "PBEsol": 454.06}, "shifts": [{"from": "the substrate's own line", "eV": {"r²SCAN": 0.76, "RPBE": 0.7, "PBEsol": 0.7}, "initial-state_part_in_r²SCAN_eV": 1.2, "final-state_part_in_r²SCAN_eV": -0.44}], "in_r²SCAN": {"bader_charge_without_and_with_the_hole_e": [1.33, 0.93], "correction_for_the_hole's_images_already_included_eV": 0.0}}], "agreement_of_the_functionals": {"shifts_whose_sign_they_agree_on": 6, "shifts_whose_sign_they_disagree_on": 0, "their_mean_span": "0.12 eV, or 5% of the shifts' mean size"}, "clean_face's_top_atoms'_binding_energies_in_r²SCAN_eV": ["Si bonded to 2 Si and 4 Ti, 0.1 Å deep: 99.04", "Ti bonded to 8 Si, 0.1 Å deep: 453.74", "Ti bonded to 10 Si, 2.2 Å deep: 453.35", "Ti bonded to 10 Si, 2.1 Å deep: 453.68", "Si bonded to 2 Si and 5 Ti, 2.2 Å deep: 99.11"], "structure": {"about": "In Å, with z along the outward normal. The atoms with lines are numbered, and the rest of the species and the slab's nearest atoms follow.", "cell_ang": [[12.547, 0.0, 0.0], [-1.763, 12.492, 0.0], [0.0, 0.0, 20.0]], "atoms": ["Hf1 0.00 0.00 0.00", "Cl2 0.39 2.45 0.26", "Cl3 1.92 -0.44 1.35", "Ti4 0.63 2.27 -2.15", "Si5 -1.08 0.16 -2.37", "Ti6 -3.80 0.79 -2.11", "Cl -2.64 0.69 0.20", "Cl -0.75 -2.37 0.27", "Si -0.72 -1.09 -4.39", "Ti -0.34 -2.33 -2.15", "Ti -1.62 1.55 -4.36", "Si 1.10 0.97 -4.30", "Si -3.04 -1.68 -2.35", "Si 0.19 3.60 -4.36", "Si -4.33 2.10 -4.32", "Si 1.53 -0.31 -2.11", "Si -3.42 -0.51 -4.39", "Si -0.20 4.81 -2.26", "Si -2.13 3.00 -2.35", "Si -6.53 1.46 -2.27", "Si -4.75 3.46 -2.19", "Si -5.57 -1.51 -2.26", "Si 2.36 4.60 -2.28", "Si 3.45 1.56 -2.28", "Ti 2.89 3.09 -4.30", "Ti -6.10 -0.03 -4.32"]}, "run_times": ["the ground state of a slab in VASP, in PBEsol and then RPBE and then r²SCAN (101 atoms): 3,351 s on 16 vCPUs (Intel Xeon).", "a core hole of a slab in VASP, in PBEsol and then RPBE and then r²SCAN, 6 runs (101 atoms): 2,236 to 4,375 s each on 16 vCPUs (AMD EPYC, Intel Xeon)."]}